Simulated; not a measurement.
{"formula": "La5Ag4", "space_group": "C2/m", "property": "orbital make-up of the electronic states", "method": {"name": "r²SCAN, with Löwdin's projections of the states", "program": "our DFT code", "known_error": "In our tests on 61 crystals, our DFT code and VASP agreed within 0.05 eV on a centre and 1 point on a share nine times in ten, but another choice of orbitals often changes a share by 10 to 60% of itself, and typically moves a centre by 0.1 eV, or by 0.3 for an early metal's d and 0.7 for a metal's p."}, "notes": ["Our DFT code projects the states on free atoms' orbitals, made orthogonal by Löwdin's method, and our own script averages over energy, so counts and shares are approximate.", "A shell's centre is the mean energy of the middle 80% of its filled states, over all its element's atoms, and its marks are the means around their 10% and 90% points. Its count includes its share of the bonds, so a formally empty shell has one too.", "Energies are from the Fermi level, and states are counted down to −12 eV, or −17 for La 5d. A shell may have gaps between its marks, so its centre is a mean and needn't be a level. Weight in a distant band can pull a mark far out, and the centre too.", "Densities of states are of both spins, and are converged to about 5%, except beside narrow peaks and in dips. Those at the Fermi level are averaged over about 0.1 eV, so beside a steep edge they take in its tail.", "The rest of the states lies in shells that aren't named, such as most elements' outer s, or in no orbital, as between the atoms. Most metals' empty p shells aren't projected on, so their neighbours' counts and shares take in part of that weight.", "The d shell of La is wide enough to take in part of the neighbours' states, so its weight in the filled states and at the Fermi level can be too high.", "The f shell of La is empty in the free atom, so its count is mixed in from other states, and its weight in the filled states and at the Fermi level depends much on the projection.", "The remaining notes are on the crystal's structure and ground state.", "r²SCAN can give a metal moments that are too large, or that the real one lacks, and can choose the wrong order."], "structure": {"cell": {"a": 12.301, "b": 4.077, "c": 11.532, "beta": 109.39}, "sites": [["La", "2a", 0, 0, 0], ["La", "4i", 0.1147, 0, 0.3914], ["La", "4i", 0.239, 0, 0.829], ["Ag", "4i", 0.3939, 0, 0.3943], ["Ag", "4i", 0.4667, 0, 0.1824]], "relaxed_in": "r²SCAN", "starting_structure": "a calculated one from the Alexandria database"}, "values": {"filled_shells": {"La 5d": {"electrons_per_atom": 2.2, "centre_eV": -1.29, "lower_mark_eV": -4.4, "upper_mark_eV": -0.2}, "La 4f": {"electrons_per_atom": 0.1, "centre_eV": -1.35, "lower_mark_eV": -5.3, "upper_mark_eV": -0.1}, "Ag 4d": {"electrons_per_atom": 9.7, "centre_eV": -5.26, "lower_mark_eV": -5.7, "upper_mark_eV": -4.7}}, "states_at_the_fermi_level_per_eV_per_atom": 0.96, "mean_states_per_eV_per_atom_in_ranges_from_the_fermi_level": {"−1.5 to 0 eV": 0.77, "−0.3 to 0 eV": 0.97, "0 to 0.3 eV": 1.02, "0 to 1.5 eV": 1.38}, "shares_at_the_fermi_level_percent": {"La 5d": 71, "La 4f": 7, "Ag 4d": 2, "the rest": 20}, "states_at_the_fermi_level_per_eV_per_atom_of_its_element": {"La 5d": 1.24, "La 4f": 0.13, "Ag 4d": 0.04}}, "ground_state": {"method": "r²SCAN", "program": "our DFT code", "energy_above_hull_meV_per_atom": 41, "magnetic_order": "antiferromagnetic"}, "notes_on_the_results": {"notes": ["Within 1.5 eV of the Fermi level the density of states, per eV and atom and averaged over about 0.1 eV, is highest (2.18) at the upper end of that range. Within 1.5 eV of the Fermi level it is lowest (0.27) at the lower end of that range."]}, "run_times": {"this_property": ["Our DFT code, r²SCAN single point with density of states (18 atoms, 9×9×9 k-mesh, 17×17×17 k-mesh for the density of states, spin-polarised): 13 min on 32 vCPUs (AMD EPYC)."]}}